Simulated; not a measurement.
{"formula": "ScHfIr", "space_group": "Pnma", "property": "optical response and colour of a metal", "method": {"name": "r²SCAN", "program": "dft", "known_error": "In our tests on 21 metals, its reflectance near 633 nm missed the measured one by 4 percentage points in the median, but by 19 to 28 in copper, TiN and AuAl₂, and in an earlier test by 38 in VN."}, "notes": ["The spectrum is that of independent particles, without local fields or spin–orbit coupling. The free electrons' damping isn't calculated, but taken as 0.1 eV. The transitions between bands are smeared by 0.1 eV, and their lifetimes, which would smooth peaks and dips, are left out.", "A reflectance is a flat surface's at normal incidence, and the colour is that of its mirror reflection in daylight. They and ε are means over polarisations. The film is free-standing and has that mean ε, and the sunlight is AM1.5G. The sphere is far smaller than the wavelength, and a value for a range is a mean over photon energy. The dip is the lowest clear local minimum from 390 to 750 nm, and its place is only rough.", "The lowest plasmon is taken as the first energy at which ε₁ rises through zero with an ε₂ under 2, or under 5 if that zero is sharp. The strongest peak of energy loss can lie far higher. Over 8 eV ε₁ often grazes zero, so the plasmon can be many eV wide, and another zero could have counted. Its energy hasn't been tested against measurement."], "values": {"unscreened_plasma_energy_of_free_electrons_eV": 2.84, "least_unscreened_plasma_energy_over_polarisations_eV": 2.24, "polarisation_of_plasmon_and_onset": "along b", "lowest_plasmon_eV": 13.2, "interband_onset_eV": null, "reflectance_percent": {"450 nm": 43, "550 nm": 47, "633 nm": 47, "650 nm": 47}, "permittivity_at_633_nm": {"ε1": 6.3, "ε2": 17}, "dip_in_reflectance": {"wavelength_nm": 480, "reflectance_percent": 41}, "interband_ε2": {"0.5 eV": 54, "0.75 eV": 29, "1 eV": 20, "1.25 eV": 18, "1.5 eV": 18, "2 eV": 17, "3 eV": 14, "5 eV": 12}, "colour_CIELAB": {"L*": 74, "a*": 1, "b*": 4, "C*": 4}, "sunlight_absorbed_by_an_opaque_piece_percent": 50, "daylight_through_a_10_nm_film_percent": 27, "width_of_hyperbolic_range_eV": 0.0, "absorption_of_a_small_sphere_in_water_um2_per_um3": {"400 to 700 nm": 13, "700 to 1350 nm": 6.2}, "mean_interband_ε2_from_800_to_2500_nm": 24}, "structure": {"cell": {"a": 6.654, "b": 4.494, "c": 8.03}, "sites": [["Sc", "4c", 0.011, 0.25, 0.1759], ["Hf", "4c", 0.1473, 0.25, 0.5788], ["Ir", "4c", 0.253, 0.25, 0.9116]], "relaxed_in": "r²SCAN", "starting_structure": "a guess, made by putting other elements into another crystal's structure, and relaxing or resizing it with learned potentials"}, "ground_state": {"method": "r²SCAN", "program": "dft", "energy_above_hull_meV_per_atom": 0, "magnetic_order": "none"}, "notes_on_the_results": {"notes": ["The free electrons' plasma energy is 2.84 eV (2.2 along a, 3.5 along b and 2.6 along c). The plasmon is given for light polarised along b, where the crystal conducts best. That polarisation's ε₁ first rises through zero at 1.08 eV, but with an ε₂ of 15 that is too damped to count as a plasmon. The lowest zero that is sharp, or has little loss, is the plasmon at 13.20 eV.", "For light polarised along b, the ε₂ of the transitions between bands is already over 1 at 0.3 eV, the lowest energy that is looked at, so no onset is given. A clear window, in which it stays under 1 just above the plasmon, is looked for only where the plasmon lies under 5 eV.", "At 633 nm, depending on the polarisation, it reflects 49% along a, 49% along b and 44% along c, a contrast of 5 points.", "The absorption of a small sphere of it in water has no strong, clear peak between 0.5 and 5 eV, but rises to 44 μm² per μm³ by 5 eV. The sphere's plasmon needs ε₁ near −3.5 and a small ε₂.", "From 0.58 eV to 1.12 eV, ε₁ is negative for one polarisation and positive for another, and that is the widest of several such stretches. But to count as hyperbolic it has to be larger in size than ε₂ in both, and no such range is 0.05 eV wide. Within that stretch it comes nearest at 0.97 eV, where ε is 10 + 27i along a, −6.4 + 15i along b and −4.4 + 21i along c."]}, "run_times": {"this_property": ["r²SCAN single point with independent-particle optics (12 atoms, 240 k-points, 60-point k-mesh for the optics, 240 bands, k·p interpolation between the k-points): 2.3 min on 4 vCPUs (AMD EPYC)."]}}